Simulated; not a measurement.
{"material": "amorphous Hf₅₄Zr₄₆ oxynitride with 33% N", "nominal_atomic_percent": {"Hf": 19.88, "N": 20.85, "O": 42.34, "Zr": 16.93}, "how_its_cells_were_made": "The learned potential PET-MAD-S 1.6 cooled 6 melts of about 97 atoms (starting temperature 4300 to 4500 K) at 95 to 300 K/ps, with its pressure corrected to DFT's, to 45% of their starting temperature, and then to 300 K in a few ps. VASP, in r²SCAN+rVV10 without spin, then relaxed each glass's atoms and volume at 0 K. Springs kept the hot anions from pairing. So fast a quench leaves more disorder than a real glass has, and the composition may really crystallise or unmix.", "cell": "Number 4 of 6. One cell's values scatter about the glass's.", "atoms_in_the_cell": {"Hf": 19, "N": 20, "O": 42, "Zr": 17}, "structure": {"method": "A learned potential's quench, last relaxed in r²SCAN+rVV10 by our DFT code.", "cubic_cell_side_angstrom": 10.761, "positions_angstrom": {"Hf": [[2.64, 1.58, 5.88], [3.96, 4.36, 2.56], [3.51, 6.76, 7.67], [1.93, 6.2, 4.11], [8.71, 7.3, 4.8], [1.22, 0.42, 0.42], [0.81, 7.94, 9.0], [0.8, 8.44, 5.74], [1.53, 2.49, 3.29], [8.59, 8.57, 7.89], [5.69, 9.78, 6.35], [3.3, 8.07, 0.76], [4.27, 4.26, 5.74], [10.14, 0.49, 8.19], [6.75, 3.82, 0.87], [10.42, 4.93, 2.02], [7.49, 4.57, 4.05], [8.98, 1.51, 1.89], [0.24, 8.71, 2.46]], "N": [[2.06, 8.23, 4.18], [0.33, 6.47, 5.44], [1.48, 0.95, 7.52], [7.63, 8.99, 6.07], [4.66, 8.36, 2.25], [0.2, 3.88, 8.11], [5.12, 2.83, 1.9], [7.7, 0.33, 2.95], [2.22, 8.48, 7.46], [3.63, 2.86, 4.3], [10.0, 8.98, 4.33], [2.09, 9.54, 1.69], [1.81, 4.43, 2.77], [6.84, 6.17, 5.17], [0.13, 1.81, 9.97], [9.29, 0.97, 6.24], [8.69, 4.97, 0.61], [4.89, 0.25, 2.66], [8.53, 10.18, 9.12], [5.09, 5.21, 7.45]], "O": [[1.02, 3.02, 5.3], [0.46, 4.51, 0.15], [8.0, 4.29, 8.11], [3.85, 0.09, 6.51], [6.59, 0.73, 5.45], [5.05, 8.12, 7.47], [2.37, 1.68, 1.6], [6.24, 3.36, 5.18], [3.18, 3.82, 9.78], [1.8, 6.14, 8.66], [1.05, 9.9, 9.58], [10.44, 9.19, 7.41], [10.35, 2.88, 2.6], [6.21, 2.17, 7.87], [6.14, 5.21, 2.55], [4.09, 7.05, 9.68], [3.47, 2.99, 7.2], [5.98, 4.82, 10.17], [10.43, 0.08, 1.72], [2.04, 0.56, 4.22], [7.31, 8.17, 3.32], [2.73, 5.57, 6.1], [7.2, 7.28, 8.82], [7.64, 2.94, 2.79], [3.83, 9.47, 10.15], [0.6, 6.68, 2.53], [3.46, 5.94, 1.27], [6.71, 8.07, 0.44], [1.47, 7.4, 0.07], [8.69, 1.96, 8.52], [8.87, 3.89, 5.55], [5.63, 2.26, 10.31], [2.92, 1.08, 9.9], [8.11, 2.23, 0.24], [5.76, 10.32, 8.37], [8.9, 6.75, 6.75], [6.1, 10.61, 0.22], [4.07, 5.71, 4.09], [9.71, 7.3, 9.27], [9.5, 8.08, 1.27], [4.82, 8.81, 4.82], [9.09, 5.67, 3.48]], "Zr": [[2.9, 10.29, 8.32], [2.17, 5.43, 10.54], [3.32, 9.75, 3.43], [10.72, 4.49, 6.21], [7.09, 5.84, 7.32], [7.83, 2.41, 6.63], [5.57, 7.19, 3.76], [5.04, 3.63, 8.84], [8.41, 7.0, 0.07], [8.51, 10.45, 4.9], [5.98, 1.72, 3.6], [4.38, 1.21, 0.82], [9.57, 3.59, 9.62], [1.72, 2.6, 8.8], [7.05, 0.89, 9.39], [5.61, 8.56, 9.51], [6.44, 9.57, 1.97]]}}, "density": {"method": "The volume that VASP's r²SCAN+rVV10 gave after the learned potential's quench.", "known_error": "It was 4% from the measured density (root mean square) in 45 oxide glasses and dense films.", "g_per_cm3": 7.86}, "thermal_conductivity": {"method": "Calculated by the harmonic theory of Allen and Feldman, in r²SCAN+rVV10 without spin, by our plane-wave PAW DFT code. That relaxed the cell's atoms again at its volume, to 0.003 eV/Å, and found its force constants by perturbation theory, at 500 eV and Γ. They were interpolated to 4×4×4 wavevectors, with the long-ranged forces of the Born charges. A mode's diffusivity sums its couplings to the others by the heat flux, and we gave that sum's delta function a Gaussian's standard deviation of 1.2 meV, which is four spacings of the lower half of the modes. The modes have Bose–Einstein statistics, and the structure is frozen at every temperature. Anharmonicity, the long free paths of sound waves, any electrons' heat and a film's interfaces are left out.", "known_error": "It usually reads low, and it failed its check on films. For about 55 bulk oxide glasses at room temperature, it gave a median 0.8 of the measured value, and 0.65 to 1.1 for eight in ten. About a quarter of those were measured as diffusivities, which we multiplied by our own heat capacities. For 19 oxide and nitride films the median was 0.8 too, but that range was 0.5 to 1.6, and it predicted the changes between one laboratory's films no better than assuming none. In–Zn and In–Ga–Zn oxides read 0.45 to 0.75, and no oxide of Hf or Zr could be checked. Other temperatures are nearly unchecked, and the cold values can be much lower still, as Si₃N₄'s was at 100 K.", "at_300_k_w_per_m_k": 0.861, "along_x_y_and_z_at_300_k_w_per_m_k": [0.86, 0.859, 0.865], "by_temperature_w_per_m_k": {"100 K": 0.428, "150 K": 0.59, "200 K": 0.711, "250 K": 0.799, "300 K": 0.861, "400 K": 0.939, "500 K": 0.982, "600 K": 1.01}}, "dielectric_response": {"method": "Perturbation theory in r²SCAN+rVV10 by our DFT code, on a shifted 2×2×2 mesh, with the ions' part from the harmonic modes at Γ. One soft mode can dominate that part in a cell.", "known_error": "These weren't themselves checked against measurements. In 356 oxide cells both constants were a median 2% above those of a method in VASP, whose static constant erred by about 25% against measured oxides. That one was 1.6 to 1.8 times too high for five of nine films with much La or Zr, and only 0.4 to 0.6 of the four highest measured constants, those of Nb₂O₅, SrTa₂O₆, LaLuO₃ and a bismuth borate.", "electronic_dielectric_constant": 5.68, "static_dielectric_constant": 26.2, "mean_born_charges_e": {"Hf": 5.02, "N": -3.4, "O": -2.72, "Zr": 5.11}}, "notes_on_the_results": {"remarks": ["2 of the 6 melts showed Bragg peaks at first, and ended amorphous only when cooled again, faster."]}, "run_times": ["r²SCAN+rVV10 relaxation, perturbation theory with a field and Allen–Feldman sums in our DFT code (98 atoms): 834 s on 16 vCPUs (AMD EPYC)."]}